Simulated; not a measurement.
{"formula": "K3GdF6", "space_group": "P2_1/c", "property": "refractive index and optical absorption", "method": {"name": "r²SCAN by independent particles, moved to HSE06's gap, without excitons, local fields, phonons or spin–orbit coupling", "program": "dft", "known_error": "We have no test on magnets, and in our tests on 54 other crystals with direct gaps over 1.2 eV, it missed the refractive index measured below the gap by 3% on average."}, "notes": ["In a magnet one shift for all transitions is crude, and those within an ion's own shell, which colour many such crystals, are missing. r²SCAN misplaces the f levels of Gd, so the transitions from or to them are unreliable.", "The onsets rest on HSE06's gap, which is too narrow in such halides, and leave out excitons, which lower a real edge and so take back part of that error. In our tests on five, that gap lay from 1.5 eV under the measured edge of absorption to 0.3 above it.", "The remaining notes are on the crystal's structure and ground state.", "The gap of a halide in r²SCAN is typically 25 to 35% too narrow, by our tests.", "r²SCAN can choose the wrong magnetic order, or give one to a crystal that really has none."], "caution": "The crystal's structure or ground state is in some doubt; see the notes after the results.", "values": {"refractive_index_at_long_wavelengths": 1.4, "electronic_permittivity": 1.97, "refractive_index_at_589_nm": 1.41, "birefringence_at_long_wavelengths": 0.006, "birefringence_at_589_nm": 0.006, "abbe_number": 100, "onset_of_direct_absorption_at_1_per_μm_eV": 8.57, "onset_above_band_gap_eV": 0.22, "onset_of_direct_absorption_at_10_per_μm_eV": 9.34, "direct_absorption_at_589_nm_per_μm": 0, "efficiency_of_an_ideal_solar_cell_0.5_μm_thick_by_direct_absorption_percent": 0.0}, "structure": {"cell": {"a": 6.335, "b": 6.612, "c": 10.871, "beta": 124.03}, "sites": [["K", "2a", 0, 0, 0], ["K", "4e", 0.2208, 0.0566, 0.7422], ["Gd", "2d", 0.5, 0, 0.5], ["F", "4e", 0.1645, 0.1798, 0.4474], ["F", "4e", 0.2467, 0.7296, 0.4203], ["F", "4e", 0.3984, 0.0671, 0.2728]], "relaxed_in": "r²SCAN", "starting_structure": "a calculated one from the Materials Project"}, "ground_state": {"method": "r²SCAN", "program": "dft", "energy_above_hull_meV_per_atom": 33, "magnetic_order": "ferromagnetic", "kind_of_order_is_decided_in_this_method": false}, "notes_on_the_results": {"notes": ["Every transition is moved up by 1.89 eV, which makes the least direct gap 8.34 eV, as in HSE06. That is also its band gap.", "The transition across r²SCAN's least direct gap, at Γ, is weak: its Kane energy 2|p|²/m is 0.88 eV, as a mean over polarisations. That is summed over the 3 transitions within about 0.03 eV of the lowest. The first transition at that point whose mean Kane energy is 1 eV or more lies 1.07 eV higher.", "Some polarisation reaches 1 per μm at 8.54 eV, and at 8.63 eV all of them do, a spread of 0.09 eV. The first polarisation lies at 60° from c and the last along b, 90° apart.", "Up to 15 eV, the mean ε₂, smoothed, has 5 peaks, of which the lowest in energy and the most prominent are 0.35 at 9.4 eV, 2.0 at 10.5 eV, 2.0 at 12.1 eV and 1.7 at 14.1 eV.", "The remaining notes are on the crystal's structure and ground state.", "The magnetic order is undecided, since the lowest states are too close to rank with confidence."]}, "run_times": {"this_property": ["HSE06 single point with band energies (20 atoms, 18 k-points, bands at 7 k-points, spin-polarised): 65 s on 16 vCPUs (AMD EPYC).", "r²SCAN single point with independent-particle optics, 2 runs (20 atoms, 96 k-points, spin-polarised): 50 s (1 k-point for the optics, 73 empty bands) and 11 min (104 empty bands) on 16 vCPUs (AMD EPYC).", "Together these used 3.4 vCPU-hours."]}}